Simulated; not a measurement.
{"formula": "Ti4Nb3In", "space_group": "P4/mmm", "property": "electric field gradients and quadrupole couplings", "method": {"name": "r²SCAN", "program": "dft", "known_error": "In our tests on 74 crystals, none a known magnet or with a U, 83 quadrupole couplings lay typically 10% from the measured ones, but small ones can be far off, and in four salts with nearly degenerate d orbitals Fe's Mössbauer splittings were mostly 1.6 to 3 times too large."}, "notes": ["The gradients are for atoms at rest. Vzz is the tensor's principal value of largest size. A coupling is the size of eQVzz/h, for the isotope's tabulated quadrupole moment Q (Stone, IAEA, INDC(NDS)-0833, 2021). A site's number counts its element's sites in the structure's order.", "Spin–orbit coupling is left out, which can move the gradients at and beside In. In our tests it moved some heavy elements' by next to nothing, and Bi's in Bi₂Se₃ by over half.", "The gradients are those of the magnetic state, whose order, uneven filling of the orbitals or slight distortion can give a site a gradient or an asymmetry that the structure's symmetry forbids. Where it makes a site's atoms differ, the largest is given. An NQR line leaves out the hyperfine field of that order, which would split it.", "The remaining notes are on the crystal's structure and ground state.", "r²SCAN can give a metal moments that are too large, or that the real one lacks, and can choose the wrong order."], "structure": {"cell": {"a": 4.636, "c": 6.643}, "sites": [["Ti", "4i", 0, 0.5, 0.2384], ["Nb", "1a", 0, 0, 0], ["Nb", "1b", 0, 0, 0.5], ["Nb", "1c", 0.5, 0.5, 0], ["In", "1d", 0.5, 0.5, 0.5]], "relaxed_in": "r²SCAN", "starting_structure": "a calculated one from the Alexandria database"}, "values": {"sites": {"Ti": {"Vzz_1e21_V_per_m2": -1.15, "asymmetry": 0.41, "isotope": "49Ti", "quadrupole_coupling_size_MHz": 6.88, "highest_NQR_line_MHz": 1.45}, "Nb1": {"Vzz_1e21_V_per_m2": 0.7, "asymmetry": 0.0, "isotope": "93Nb", "quadrupole_coupling_size_MHz": 5.43, "highest_NQR_line_MHz": 0.905}, "Nb2": {"Vzz_1e21_V_per_m2": -9.91, "asymmetry": 0.0, "isotope": "93Nb", "quadrupole_coupling_size_MHz": 76.7, "highest_NQR_line_MHz": 12.8}, "Nb3": {"Vzz_1e21_V_per_m2": 7.57, "asymmetry": 0.0, "isotope": "93Nb", "quadrupole_coupling_size_MHz": 58.6, "highest_NQR_line_MHz": 9.76}, "In": {"Vzz_1e21_V_per_m2": 0.33, "asymmetry": 0.0, "Vzz_axis": "along c", "isotope": "115In", "quadrupole_coupling_size_MHz": 6.24, "highest_NQR_line_MHz": 1.04}}}, "ground_state": {"method": "r²SCAN", "program": "dft", "energy_above_hull_meV_per_atom": 37, "magnetic_order": "antiferromagnetic"}, "notes_on_the_results": {"notes": ["By Löwdin's projections, In's p orbital along the axis of Vzz holds 0.93 electrons, and the two across it 0.94 each on average. These counts move charge from anions to cations, so they compare only between sites with like neighbours, and to about 0.03 electron. In our tests an imbalance of under 0.2 electron followed the gradient poorly.", "At Ti, Nb1, Nb2 and Nb3, a coarser mesh of k-points may change the gradient by up to a quarter, or by 0.04 × 10²¹ V/m² where it is small."]}, "run_times": {"this_property": ["r²SCAN single point with electric field gradients, 2 runs (8 atoms, spin-polarised): 49 s (1,280 k-points) and 90 s (2,704 k-points) on 16 vCPUs (AMD EPYC).", "r²SCAN single point (8 atoms, 640 k-points, spin-polarised): 2.5 min on 4 vCPUs (AMD EPYC).", "Together these used 47 vCPU-minutes."]}}